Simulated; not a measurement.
{"formula": "Tl2VHCl6", "space_group": "P2_1/c", "property": "electric field gradients and quadrupole couplings", "method": {"name": "r²SCAN+U+rVV10 (U = 1 eV on V)", "program": "dft", "known_error": "In our tests on 74 crystals, none a known magnet or with a U, 83 quadrupole couplings lay typically 10% from the measured ones, but small ones can be far off, and in four salts with nearly degenerate d orbitals Fe's Mössbauer splittings were mostly 1.6 to 3 times too large."}, "notes": ["The gradients are for atoms at rest. Vzz is the tensor's principal value of largest size. A coupling is the size of eQVzz/h, for the isotope's tabulated quadrupole moment Q (Stone, IAEA, INDC(NDS)-0833, 2021). A site's number counts its element's sites in the structure's order.", "Spin–orbit coupling is left out, which can move the gradients at and beside Tl. In our tests it moved some heavy elements' by next to nothing, and Bi's in Bi₂Se₃ by over half.", "We haven't compared a gradient at Tl with measurement, so the known error doesn't cover it.", "The gradients are those of the magnetic state, whose order, uneven filling of the orbitals or slight distortion can give a site a gradient or an asymmetry that the structure's symmetry forbids. Where it makes a site's atoms differ, the largest is given. An NQR line leaves out the hyperfine field of that order, which would split it.", "Our tests had no ²H.", "The remaining notes are on the crystal's structure and ground state.", "In our tests on five chlorides and bromides, the gap in r²SCAN with a U was up to 1.5 eV too narrow.", "r²SCAN+U+rVV10 can choose the wrong magnetic order, or give one to a crystal that really has none."], "caution": "Some of these results are doubtful; see the notes after them.", "values": {"sites": {"Tl": {"Vzz_1e21_V_per_m2": 6.46, "asymmetry": 0.77}, "V": {"Vzz_1e21_V_per_m2": -6.4, "asymmetry": 0.14, "isotope": "51V", "quadrupole_coupling_size_MHz": 8.05, "highest_NQR_line_MHz": 1.72}, "H": {"Vzz_1e21_V_per_m2": 0.52, "asymmetry": 0.06, "isotope": "2H", "quadrupole_coupling_size_MHz": 0.036, "highest_NQR_line_MHz": 0.028}, "Cl1": {"Vzz_1e21_V_per_m2": 7.76, "asymmetry": 0.59, "Vzz_axis": "towards a neighbouring V", "isotope": "35Cl", "quadrupole_coupling_size_MHz": 15.3, "highest_NQR_line_MHz": 8.09}, "Cl2": {"Vzz_1e21_V_per_m2": -10.8, "asymmetry": 0.94, "Vzz_axis": "at 90° to the line to its nearest atom, an H", "isotope": "35Cl", "quadrupole_coupling_size_MHz": 21.4, "highest_NQR_line_MHz": 12.2}, "Cl3": {"Vzz_1e21_V_per_m2": 8.84, "asymmetry": 0.64, "Vzz_axis": "towards a neighbouring V", "isotope": "35Cl", "quadrupole_coupling_size_MHz": 17.5, "highest_NQR_line_MHz": 9.31}}}, "structure": {"cell": {"a": 6.26, "b": 10.401, "c": 8.528, "beta": 112.72}, "sites": [["Tl", "4e", 0.4852, 0.2148, 0.6136], ["V", "2a", 0, 0, 0], ["H", "2b", 0.5, 0, 0], ["Cl", "4e", 0.11, 0.7192, 0.5338], ["Cl", "4e", 0.2675, 0.0382, 0.8549], ["Cl", "4e", 0.2864, 0.0502, 0.2693]], "relaxed_in": "r²SCAN+U+rVV10 (U = 1 eV on V)", "starting_structure": "a calculated one from the Alexandria database"}, "ground_state": {"method": "r²SCAN+U+rVV10", "program": "dft", "energy_above_hull_meV_per_atom": 29, "magnetic_order": "ferromagnetic", "kind_of_order_is_decided_in_this_method": false}, "notes_on_the_results": {"notes": ["By Löwdin's projections, Cl1's p orbital along the axis of Vzz holds 1.74 electrons, and the two across it 1.86 each on average; Cl2's p orbital along the axis of Vzz holds 1.91 electrons, and the two across it 1.71 each on average; Cl3's p orbital along the axis of Vzz holds 1.72 electrons, and the two across it 1.86 each on average. These counts move charge from anions to cations, so they compare only between sites with like neighbours, and to about 0.03 electron. In our tests an imbalance of under 0.2 electron followed the gradient poorly.", "Where the asymmetry is near 1, Vzz's sign and axis say little.", "The remaining notes are on the crystal's structure and ground state.", "The crystal's relaxation moved far from the starting structure.", "The magnetic order is undecided, since the lowest states are too close to rank with confidence.", "The gap depends on the order: in r²SCAN+U+rVV10 and on the same k-points, another state, with opposed spins and no net moment, has a gap that is 0.09 eV wider.", "The electrons with a U may settle in several states, and this is the lowest that a search found in this cell."]}, "run_times": {"this_property": ["r²SCAN+U+rVV10 single point with electric field gradients (20 atoms, 96 k-points, spin-polarised): 2.3 min on 16 vCPUs (Intel Xeon).", "r²SCAN+U+rVV10 single point (20 atoms, 96 k-points, spin-polarised): 2.5 min on 16 vCPUs (Intel Xeon).", "Together these used 77 vCPU-minutes."]}}